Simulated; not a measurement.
{"formula": "Sr3NiScO6", "space_group": "C2/c", "property": "band gap and magnetic moments under pressure", "method": {"name": "r²SCAN+U (U = 2.4 eV on Ni), from cells of slightly less and more volume with the shape and atoms relaxed, at 0 K", "program": "dft", "known_error": "In our tests of r²SCAN on nine mostly stiff crystals without moments, the gap's dE/d ln V was on average 1.0 eV from the measured one and its dE/dP 7 meV per GPa, though a soft crystal's error per GPa can be many times that, and those tests say nothing of a magnet's slopes."}, "notes": ["The remaining notes are on the crystal's structure and ground state.", "In our tests on oxides, the gap in r²SCAN with a U missed measured ones by 0.5 eV on average, and was about as often too wide as too narrow.", "r²SCAN+U can choose the wrong magnetic order, or give one to a crystal that really has none.", "With a U, an order of the d orbitals can distort a crystal far more than it really does."], "caution": "Some of these results are doubtful; see the notes after them.", "values": {"gap_slope_with_pressure_meV_per_GPa": -0.2, "gap_slope_with_log_volume_eV": 0.02, "least_direct_gap_slope_with_log_volume_eV": -0.03, "log_moment_slope_with_log_volume": 0.91, "hydrostatic_bulk_modulus_GPa": 121}, "structure": {"cell": {"a": 8.934, "b": 9.643, "c": 6.787, "beta": 93.99}, "sites": [["Sr", "4e", 0, 0.119, 0.25], ["Sr", "8f", 0.1866, 0.4333, 0.3796], ["Ni", "4c", 0.25, 0.25, 0], ["Sc", "4e", 0, 0.7458, 0.25], ["O", "8f", 0.0664, 0.3448, 0.0384], ["O", "8f", 0.1221, 0.0944, 0.9077], ["O", "8f", 0.2169, 0.3211, 0.7038]], "relaxed_in": "r²SCAN+U (U = 2.4 eV on Ni)", "starting_structure": "a calculated one from the Materials Project"}, "ground_state": {"method": "r²SCAN+U", "program": "dft", "energy_above_hull_meV_per_atom": 0, "band_gap_eV": 0.8, "magnetic_order": "ferromagnetic"}, "notes_on_the_results": {"notes": ["With 2% less and more volume (steps of 0.02 in ln V), and the shape and atoms relaxed, in the same magnetic order, the pressure changes by +2.54 and −2.32 GPa, which is a bulk modulus of 121 GPa. Each 1% of volume changes a by 0.29%, b by 0.38% and c by 0.34%, and the angles too.", "The r²SCAN+U gap changes by 0 meV when squeezed and by +1 meV when stretched, so dE/d ln V is 0.02 eV and dE/dP is −0.2 meV per GPa.", "The least direct gap changes by +1 meV when squeezed and by 0 meV when stretched, so its dE/d ln V is −0.03 eV and its dE/dP is 0.2 meV per GPa.", "The integral of the spin density's size, which is 0.13 μB per atom, changes by −1.77% when squeezed and by +1.87% when stretched, so d ln m/d ln V is 0.91. The net moment doesn't change.", "A slope of under 1 eV in the volume is within the method's error, so even its sign is unsure.", "The remaining notes are on the crystal's structure and ground state.", "The crystal's relaxation began in space group R-3c with 22 atoms in the primitive cell, and didn't keep that symmetry."]}, "run_times": {"this_property": ["r²SCAN+U relaxation in a fixed cell, 7 runs (44 atoms, 72 k-points, spin-polarised): from 71 s (1 step) to 2.5 min (5 steps) on 16 vCPUs (AMD EPYC), summing to 13 min.", "r²SCAN+U single point, 3 runs (22 atoms, 144 k-points, spin-polarised): 21 to 25 s each on 16 vCPUs (AMD EPYC), summing to 68 s.", "r²SCAN+U single point with band energies, 3 runs (22 atoms, 144 k-points, spin-polarised): from 27 s to 33 s (both of those: bands at 61 k-points) on 16 vCPUs (AMD EPYC), summing to 93 s.", "Together these used 4.3 vCPU-hours."]}}